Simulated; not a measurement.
{"formula": "LaFe4Sb12", "space_group": "Im-3", "property": "the elastic constants, and the bulk, shear and Young's moduli", "method": {"name": "small strains, starting from the crystal as relaxed in revPBE+D3", "program": "our DFT code", "run_in": "revPBE+D3", "as_run": ["Our DFT code strained the relaxed crystal, in revPBE+D3."], "in_general": "The cell is strained slightly along each independent direction, its atoms are relaxed, and the elastic constants are read from the stresses, in the ground state's own method and magnetic order. The moduli are Hill's means for a dense polycrystal at 0 K. They say how a perfect crystal gives at first, and nothing of when it yields or breaks. Our DFT code, VASP or ABINIT gives the forces and stresses, and our own scripts fit the constants to them. Outside our DFT code they also relax the atoms, and they correct VASP's stress for its cutoff."}, "notes": ["Our DFT code strained the relaxed crystal, in revPBE+D3."], "structure": {"cell": {"a": 9.012}, "sites": [["La", "2a", 0, 0, 0], ["Fe", "8c", 0.25, 0.25, 0.25], ["Sb", "24g", 0, 0.1626, 0.3366]], "relaxed_in": "revPBE+D3", "starting_structure": "a calculated one from the Materials Project"}, "values": {"bulk_modulus_in_GPa": 102, "shear_modulus_in_GPa": 65, "Young's_modulus_in_GPa": 160}, "notes_on_the_results": {"notes": ["Elastic constants in GPa (atoms relaxed under strains of about 2%): C₁₁ = 228, C₁₂ = 39.0, C₄₄ = 50.2.", "A polycrystal, by Hill's mean: bulk modulus 102 GPa, shear modulus 64.8 GPa, Young's modulus 160 GPa, Poisson's ratio 0.24."]}, "run_times": {"this_calculation": ["Our DFT code, revPBE+D3 relaxation in a fixed cell for the elastic constants, 3 runs (17 atoms, 9×9×9 k-mesh, spin-polarised): from 54 s (3 steps) to 8.8 min (5 steps) on 16 vCPUs (AMD EPYC), summing to 17 min."]}}